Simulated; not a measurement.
{"formula": "Rb3NaTe2", "space_group": "Ibam", "property": "electric field gradients and quadrupole couplings", "method": {"name": "r²SCAN+rVV10", "program": "dft", "known_error": "In our tests on 74 crystals, 83 quadrupole couplings of various elements lay typically 10% from the measured ones, and within 25% four times in five, though small ones can be far off."}, "notes": ["The gradients are for atoms at rest. Vzz is the tensor's principal value of largest size. A coupling is the size of eQVzz/h, for the isotope's tabulated quadrupole moment Q (Stone, IAEA, INDC(NDS)-0833, 2021). A site's number counts its element's sites in the structure's order.", "Spin–orbit coupling is left out, which can move the gradients at and beside Te. In our tests it moved some heavy elements' by next to nothing, and Bi's in Bi₂Se₃ by over half.", "The remaining notes are on the crystal's structure and ground state.", "The gap in r²SCAN+rVV10 is typically 20 to 30% too narrow, by our tests.", "With spin–orbit coupling a gap in r²SCAN+rVV10 is usually too narrow, so it needn't be nearer the real one than the gap without."], "structure": {"cell": {"a": 7.969, "b": 17.207, "c": 7.384}, "sites": [["Rb", "4a", 0, 0, 0.25], ["Rb", "8j", 0.2246, 0.322, 0], ["Na", "4b", 0.5, 0, 0.25], ["Te", "8j", 0.2152, 0.6141, 0]], "relaxed_in": "r²SCAN+rVV10", "starting_structure": "a calculated one from the Alexandria database"}, "values": {"sites": {"Rb1": {"Vzz_1e21_V_per_m2": 4.56, "asymmetry": 0.74, "isotope": "87Rb", "quadrupole_coupling_size_MHz": 14.7, "highest_NQR_line_MHz": 8.0}, "Rb2": {"Vzz_1e21_V_per_m2": 3.71, "asymmetry": 0.21, "isotope": "87Rb", "quadrupole_coupling_size_MHz": 12.0, "highest_NQR_line_MHz": 6.04}, "Na": {"Vzz_1e21_V_per_m2": 0.23, "asymmetry": 0.75, "Vzz_axis": "along a", "isotope": "23Na", "quadrupole_coupling_size_MHz": 0.585, "highest_NQR_line_MHz": 0.318}, "Te": {"Vzz_1e21_V_per_m2": 6.68, "asymmetry": 0.65}}}, "ground_state": {"method": "r²SCAN+rVV10", "program": "dft", "energy_above_hull_meV_per_atom": 42, "magnetic_order": "none"}, "run_times": {"this_property": ["r²SCAN+rVV10 single point with electric field gradients (12 atoms, 75 k-points): 45 s on 4 vCPUs (Intel Xeon)."]}}